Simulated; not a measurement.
{"formula": "C21H28Cl6O3", "space_group": "P1", "property": "band gap under pressure", "method": {"name": "r²SCAN+rVV10, from cells of slightly less and more volume with the shape and atoms relaxed, at 0 K", "program": "dft", "known_error": "In our tests of r²SCAN on nine mostly stiff crystals without moments, the gap's dE/d ln V was on average 1.0 eV from the measured one and its dE/dP 7 meV per GPa, though a soft crystal's error per GPa can be many times that."}, "notes": ["Its molecules, chains or layers are only weakly bound to one another, so the modulus, and any slope per GPa, is rough.", "The remaining notes are on the crystal's structure and ground state.", "In a crystal of molecules, the gap in r²SCAN+rVV10 was typically 35 to 45% narrower than by G₀W₀ in our tests."], "caution": "Some of these results are doubtful; see the notes after them.", "values": {"gap_slope_with_pressure_meV_per_GPa": 6.2, "gap_slope_with_log_volume_eV": -0.07, "least_direct_gap_slope_with_log_volume_eV": -0.17, "hydrostatic_bulk_modulus_GPa": 11.5}, "structure": {"cell": {"a": 6.197, "b": 9.194, "c": 11, "alpha": 104.93, "beta": 94.43, "gamma": 107.86}, "sites": [["C", "1a", 0, 0, 0], ["C", "1a", 0.0016, 0.9628, 0.2088], ["C", "1a", 0.0363, 0.1347, 0.6973], ["C", "1a", 0.0351, 0.5388, 0.8381], ["C", "1a", 0.0608, 0.6385, 0.3743], ["C", "1a", 0.1145, 0.0865, 0.8103], ["C", "1a", 0.1242, 0.2873, 0.5456], ["C", "1a", 0.171, 0.2873, 0.1477], ["C", "1a", 0.1942, 0.2416, 0.6482], ["C", "1a", 0.2145, 0.1313, 0.0875], ["C", "1a", 0.2477, 0.0526, 0.1919], ["C", "1a", 0.3383, 0.2079, 0.8943], ["C", "1a", 0.4081, 0.1593, 0.01], ["C", "1a", 0.4976, 0.4731, 0.558], ["C", "1a", 0.6232, 0.9568, 0.6846], ["C", "1a", 0.7151, 0.9078, 0.7948], ["C", "1a", 0.7352, 0.1222, 0.5371], ["C", "1a", 0.8046, 0.0738, 0.6398], ["C", "1a", 0.8379, 0.956, 0.0929], ["C", "1a", 0.8911, 0.2277, 0.4889], ["C", "1a", 0.916, 0.0441, 0.8856], ["H", "1a", 0.0237, 0.4151, 0.797], ["H", "1a", 0.0454, 0.2731, 0.2119], ["H", "1a", 0.0622, 0.5471, 0.4201], ["H", "1a", 0.0543, 0.896, 0.9615], ["H", "1a", 0.1086, 0.335, 0.0766], ["H", "1a", 0.1497, 0.9742, 0.773], ["H", "1a", 0.3311, 0.3788, 0.2031], ["H", "1a", 0.321, 0.3264, 0.9253], ["H", "1a", 0.3141, 0.2355, 0.3481], ["H", "1a", 0.3379, 0.9683, 0.1592], ["H", "1a", 0.3739, 0.2898, 0.6914], ["H", "1a", 0.4455, 0.0478, 0.9767], ["H", "1a", 0.4775, 0.2205, 0.8385], ["H", "1a", 0.4977, 0.5449, 0.6541], ["H", "1a", 0.4915, 0.0097, 0.7118], ["H", "1a", 0.5668, 0.2501, 0.0686], ["H", "1a", 0.5338, 0.8508, 0.6032], ["H", "1a", 0.5802, 0.5505, 0.5027], ["H", "1a", 0.5898, 0.3904, 0.5639], ["H", "1a", 0.5552, 0.0755, 0.4927], ["H", "1a", 0.5758, 0.8643, 0.8456], ["H", "1a", 0.6671, 0.2291, 0.3562], ["H", "1a", 0.7058, 0.8385, 0.0524], ["H", "1a", 0.7503, 0.0434, 0.1194], ["H", "1a", 0.7762, 0.8078, 0.7577], ["H", "1a", 0.8618, 0.149, 0.9188], ["H", "1a", 0.9642, 0.0245, 0.2992], ["H", "1a", 0.9878, 0.8432, 0.2127], ["O", "1a", 0.2672, 0.3895, 0.4913], ["O", "1a", 0.3886, 0.1605, 0.3094], ["O", "1a", 0.8345, 0.279, 0.3905], ["Cl", "1a", 0.0104, 0.7996, 0.4835], ["Cl", "1a", 0.0838, 0.6352, 0.7174], ["Cl", "1a", 0.2669, 0.6302, 0.9681], ["Cl", "1a", 0.3327, 0.7069, 0.3276], ["Cl", "1a", 0.774, 0.5416, 0.8913], ["Cl", "1a", 0.836, 0.5478, 0.2406]], "relaxed_in": "r²SCAN+rVV10", "starting_structure": "a measured one from the Crystallography Open Database"}, "ground_state": {"method": "r²SCAN+rVV10", "program": "dft", "energy_above_hull_meV_per_atom": 166, "band_gap_eV": 2.9, "magnetic_order": "none"}, "notes_on_the_results": {"notes": ["With 2% less and more volume (steps of 0.02 in ln V), and the shape and atoms relaxed, the pressure changes by +0.25 and −0.21 GPa, which is a bulk modulus of 11.5 GPa. Each 1% of volume changes a by 0.41%, b by 0.27% and c by 0.27%, and the angles too.", "The r²SCAN+rVV10 gap changes by +3 meV when squeezed and by 0 meV when stretched, so dE/d ln V is −0.07 eV and dE/dP is 6.2 meV per GPa. The two sides differ, so that slope is rough.", "The least direct gap changes by +5 meV when squeezed and by −2 meV when stretched, so its dE/d ln V is −0.17 eV and its dE/dP is 14.9 meV per GPa. The two sides differ, so that slope is rough.", "A slope of under 1 eV in the volume is within the method's error, so even its sign is unsure."]}, "run_times": {"this_property": ["r²SCAN+rVV10 relaxation in a fixed cell, 11 runs (58 atoms, 72 k-points): from 48 s (1 step) to 4.3 min (9 steps) on 16 vCPUs (Intel Xeon), summing to 28 min.", "r²SCAN+rVV10 single point with band energies, 3 runs (58 atoms, 24 k-points, bands at 39 k-points): 25 to 33 s each on 16 vCPUs (Intel Xeon), summing to 89 s.", "Together these used 7.9 vCPU-hours."]}}